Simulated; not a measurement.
{"formula": "Mg(IO3)2", "space_group": "P2_1", "property": "band gap under pressure", "method": {"name": "r²SCAN, from cells of slightly less and more volume with the shape and atoms relaxed, at 0 K", "program": "dft", "known_error": "In our tests of r²SCAN on nine mostly stiff crystals without moments, the gap's dE/d ln V was on average 1.0 eV from the measured one and its dE/dP 7 meV per GPa, though a soft crystal's error per GPa can be many times that."}, "notes": ["The slopes leave out spin–orbit coupling, which can change them.", "The remaining notes are on the crystal's structure and ground state.", "The gap in r²SCAN is typically 20 to 30% too narrow, by our tests."], "caution": "Some of these results are doubtful; see the notes after them.", "values": {"gap_slope_with_pressure_meV_per_GPa": -48.2, "gap_slope_with_log_volume_eV": 1.26, "least_direct_gap_slope_with_log_volume_eV": 0.73, "hydrostatic_bulk_modulus_GPa": 26.2}, "structure": {"cell": {"a": 5.506, "b": 5.161, "c": 9.457, "beta": 90.33}, "sites": [["Mg", "2a", 0.2325, 0, 0.2455], ["I", "2a", 0.2622, 0.5734, 0.5669], ["I", "2a", 0.2697, 0.0924, 0.8994], ["O", "2a", 0.0127, 0.2331, 0.3731], ["O", "2a", 0.089, 0.2875, 0.7786], ["O", "2a", 0.1567, 0.2143, 0.0662], ["O", "2a", 0.3322, 0.7843, 0.4195], ["O", "2a", 0.4494, 0.7764, 0.1073], ["O", "2a", 0.4712, 0.7216, 0.6925]], "relaxed_in": "r²SCAN", "starting_structure": "a calculated one from the Materials Project"}, "measured": ["The measured bulk modulus is 22.2 GPa, from the measured equation of state (quoted by Liang et al., Progress in Materials Science, 2023).", "A bulk modulus that is fitted to volumes under pressure depends on how fast the fit lets it rise with pressure, and can be off by several per cent. At room temperature it also tends to lie below its value at 0 K."], "ground_state": {"method": "r²SCAN", "program": "dft", "energy_above_hull_meV_per_atom": 0, "band_gap_eV": 4.04, "band_gap_with_spin_orbit_eV": 3.99, "magnetic_order": "none"}, "notes_on_the_results": {"notes": ["With 2% less and more volume (steps of 0.02 in ln V), and the shape and atoms relaxed, the pressure changes by +0.56 and −0.49 GPa, which is a bulk modulus of 26.2 GPa. Each 1% of volume changes a by 0.09%, b by 0.94% and c by −0.03%, and the angles too.", "The r²SCAN gap changes by −24 meV when squeezed and by +27 meV when stretched, so dE/d ln V is 1.26 eV and dE/dP is −48.2 meV per GPa.", "The least direct gap changes by −16 meV when squeezed and by +13 meV when stretched, so its dE/d ln V is 0.73 eV and its dE/dP is −27.9 meV per GPa.", "A slope of under 1 eV in the volume is within the method's error, so even its sign is unsure.", "The remaining notes are on the crystal's structure and ground state.", "Only estimates put some other structures of this formula higher, so one may still be lower. They rest on stored DFT results in the DFT code's r²SCAN+rVV10, shifted by a fit to the scale of the DFT code's r²SCAN. Only the shift depends on structures that a learned potential relaxed."]}, "run_times": {"this_property": ["r²SCAN relaxation in a fixed cell, 7 runs (18 atoms, 150 k-points): from 30 s (3 steps) to 58 s (6 steps) on 16 vCPUs (AMD EPYC), summing to 5.2 min.", "r²SCAN single point with band energies, 2 runs (18 atoms, 36 k-points, bands at 45 k-points): 12 s each on 16 vCPUs (AMD EPYC).", "r²SCAN single point with band energies (18 atoms, 36 k-points, bands at 29 k-points): 30 s on 4 vCPUs (AMD EPYC).", "Together these used 92 vCPU-minutes."]}}